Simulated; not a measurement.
{"formula": "TlLuTe2", "space_group": "R-3m", "property": "point defect", "of": {"defect": "N on Te's site"}, "method": {"name": "HSE06 supercell at one k-point, with the atoms held where r²SCAN+rVV10 left them after a search in PBEsol, and corrected for its size", "program": "VASP 6.6.1, with our DFT code for the band gap and the permittivities, and pydefect 0.10.1 for the correction"}, "notes": ["Charges from +1 to −1 were calculated, in a supercell of 48 atoms whose images lie 12.1 Å apart. There, at one mean-value k-point, away from Γ, VASP relaxed ten defect structures with PBEsol, and then, with r²SCAN+rVV10, the best at each charge that the defect held. A relaxation stops, often at its first step in the second functional, once it is predicted to gain under 4 meV more in the first or 8 meV in the second, and that gain is counted. One that runs out of steps may have up to 50 meV left. The size correction (after Kumagai and Oba) uses a static permittivity of 19 to 23 by axis.", "Only the nearest neighbours are listed, so longer bonds may be left out.", "A shallow level's depth isn't the hybrid's own, since the model takes its mass and permittivity from the study in r²SCAN.", "The remaining notes are on the crystal's structure and ground state.", "Without spin–orbit coupling, a narrow gap in r²SCAN+rVV10 of a compound of Sb, Te, Hg or Tl can be too wide as well as too narrow.", "With spin–orbit coupling a gap in r²SCAN+rVV10 is usually too narrow, so it needn't be nearer the real one than the gap without."], "caution": "Some of these results are doubtful; see the notes after them.", "structure": {"cell": {"a": 4.336, "c": 24.289}, "sites": [["Tl", "3a", 0, 0, 0], ["Lu", "3b", 0, 0, 0.5], ["Te", "6c", 0, 0, 0.2369]], "relaxed_in": "r²SCAN+rVV10", "starting_structure": "a calculated one from the Materials Project"}, "values": {"host_band_gap_eV": 0.96, "stable_charges": [0, -1], "transition_levels": [{"charges": "0/-1", "above_valence_band_eV": 0.0, "below_conduction_band_eV": 0.96, "kind": "shallow acceptor"}]}, "ground_state": {"method": "r²SCAN+rVV10", "program": "our DFT code", "energy_above_hull_meV_per_atom": 0, "magnetic_order": "none"}, "notes_on_the_results": {"notes": ["VASP then ran HSE06 on two of the defect's structures and on the perfect cell, with the atoms held. Those are the states that were stable in r²SCAN or might become so, and the hybrid hasn't tested any other charge. The valence-band top is the perfect cell's highest level, moved by r²SCAN's step from its k-point to the true top, and the gap of 1.0 eV is HSE06's by our DFT code. These values leave out spin–orbit coupling, which narrows the ground state's gap by 0.14 eV.", "As the Fermi level rises through the gap, the defect's charge goes from 0 to −1. (0/−1) is shallow: no deeper state of its hole was found, and a hydrogen-like model with a calculated band mass of 0.21 free-electron masses binds it by under 0.01 eV. No positive state was found to be stable in the gap.", "Counting from the valence-band top, the study from r²SCAN+rVV10's energies, in the same gap, has (0/−1) shallow, under 0.01 eV from the valence-band top by a hydrogen-like model.", "At a charge of −1, it has 3 Lu at 2.13 Å, where Te had 3 Lu at 3.03 Å and 3 Tl at 3.43 Å (of which 3 Tl are now 4.17 to 4.19 Å away), and lies 1.0 Å off the site.", "In HSE06 some of the charge is in a band at a charge of 0, so that state is left out.", "These further numbers aren't settled. A state at a charge of 0 isn't counted, since some of the charge is in a band. If it is counted, then by HSE06's own states, at 0 and −1, (0/−1) lies 0.63 eV inside the valence band. The energy of so spread a hole depends on the cell. At its one k-point, the perfect crystal's highest filled level lies 0.78 eV below the valence-band top, and the hole gains up to 0.08 eV by exchange with itself."], "on_the_method": {"known_error": "Only two deep acceptors' levels were checked, which were 0.06 and 0.13 eV deeper than measured."}}, "run_times": {"this_property": ["Our DFT code, r²SCAN single point, 2 runs (4 atoms): 6 s (81 k-points) and 7 s (338 k-points) on 4 vCPUs.", "Our DFT code, r²SCAN single point with band energies, 2 runs (4 atoms, 196 k-points): 7 s (bands at 14 k-points) and 10 s (bands at 99 k-points) on 4 vCPUs.", "Our DFT code, HSE06 single point with band energies (4 atoms, 108 k-points, bands at 3 k-points): 43 s on 16 vCPUs (Intel Xeon).", "Our DFT code, r²SCAN single point with band energies (4 atoms, 196 k-points, bands at 4 k-points): 11 s on 4 vCPUs (Intel Xeon).", "Our DFT code, r²SCAN DFPT Γ-point phonons, permittivity and Born charges with their ground state (4 atoms, 108 k-points, 256-point k-mesh for the density and further k-points of its own for the field's response): 3.2 min on 4 vCPUs (Intel Xeon).", "pydefect, finite-size charge corrections, 10 runs: 2 to 3 s each on 4 vCPUs (AMD EPYC), summing to 23 s.", "Its runs, timed or not, include those on the perfect crystal, and the semilocal search for the defect's structures."]}}